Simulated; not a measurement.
{"formula": "C6H10S", "space_group": "C2/c", "property": "spin–orbit splittings at the band edges", "method": {"name": "r²SCAN with spin–orbit coupling", "program": "dft", "known_error": "In our tests on 11 semiconductors with no atom heavier than tellurium, r²SCAN's split-off energies were typically 5% under the measured ones (in Carrier and Wei, arXiv:cond-mat/0403409), while its gaps are usually too narrow, and its spin splittings have had only one test against measurement (Sakano et al., arXiv:1205.3005)."}, "notes": ["The bands, and so the gap, were made self-consistent with spin–orbit coupling, with no atom moved.", "The crystal has an inversion, which with time reversal keeps every level twofold, so no band's spins are split.", "Coordinates of k are in the reciprocal axes of the conventional cell.", "The remaining notes are on the crystal's structure and ground state.", "In a crystal of molecules, the gap in r²SCAN+rVV10 was typically 35 to 45% narrower than by G₀W₀ in our tests."], "values": {"r²SCAN_gap_without_the_coupling_eV": 3.77, "r²SCAN_gap_with_the_coupling_eV": 3.77, "valence_top_at": "near k = (0, 0.75, 0.02)", "conduction_bottom_at": "Γ", "valence_spin_splitting_meV": 0, "valence_spin_splitting_coefficient_α_eV_Å": 0, "conduction_spin_splitting_meV": 0, "conduction_spin_splitting_coefficient_α_eV_Å": 0}, "structure": {"cell": {"a": 11.016, "b": 10.119, "c": 5.909, "beta": 102.84}, "sites": [["C", "8f", 0.0639, 0.2184, 0.0701], ["C", "8f", 0.1746, 0.2883, 0.2074], ["C", "8f", 0.1794, 0.4175, 0.2511], ["H", "8f", 0.0094, 0.2872, 0.5115], ["H", "8f", 0.0881, 0.1556, 0.9361], ["H", "8f", 0.1009, 0.4815, 0.1815], ["H", "8f", 0.2541, 0.2261, 0.2808], ["H", "8f", 0.238, 0.037, 0.6438], ["S", "4e", 0, 0.1026, 0.25]], "relaxed_in": "r²SCAN+rVV10", "starting_structure": "a measured one from the Crystallography Open Database"}, "ground_state": {"method": "r²SCAN+rVV10", "program": "dft", "energy_above_hull_meV_per_atom": 170, "magnetic_order": "none"}, "notes_on_the_results": {"notes": ["Without the coupling, neither edge is a threefold level that lies clear of the other bands, so no split-off energy is given.", "The remaining notes are on the crystal's structure and ground state.", "Its volume ends 7% smaller than in the measured structure from which it began. The calculation leaves out thermal and zero-point expansion."]}, "run_times": {"this_property": ["r²SCAN single point (34 atoms, 30 k-points): 11 s on 4 vCPUs (AMD EPYC).", "r²SCAN single point (34 atoms, 147 k-points): 11 s on 16 vCPUs (AMD EPYC).", "r²SCAN single point with band energies, 2 runs (34 atoms, 30 k-points): 5 s (bands at 14 k-points) and 9 s (bands at 76 k-points) on 16 vCPUs (AMD EPYC).", "r²SCAN+SOC single point with band energies (34 atoms, 30 k-points, with a search for the band edges over many further k-points): 13 s on 16 vCPUs (AMD EPYC).", "Together these used 11 vCPU-minutes."]}}